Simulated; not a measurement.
{"formula": "FeNbO3F", "space_group": "P2_1/m", "property": "electric field gradients and quadrupole couplings", "method": {"name": "r²SCAN+U (U = 2.5 eV on Fe)", "program": "dft", "known_error": "In our tests on 74 crystals, none a known magnet or with a U, 83 quadrupole couplings lay typically 10% from the measured ones, but small ones can be far off, and in four salts with nearly degenerate d orbitals Fe's Mössbauer splittings were mostly 1.6 to 3 times too large."}, "notes": ["The gradients are for atoms at rest. Vzz is the tensor's principal value of largest size. A coupling is the size of eQVzz/h, for the isotope's tabulated quadrupole moment Q (Stone, IAEA, INDC(NDS)-0833, 2021). A site's number counts its element's sites in the structure's order.", "The gradients are those of the magnetic state, whose order, uneven filling of the orbitals or slight distortion can give a site a gradient or an asymmetry that the structure's symmetry forbids. Where it makes a site's atoms differ, the largest is given. An NQR line leaves out the hyperfine field of that order, which would split it.", "The remaining notes are on the crystal's structure and ground state.", "In our tests on oxides, the gap in r²SCAN with a U missed measured ones by 0.5 eV on average, and was about as often too wide as too narrow.", "r²SCAN+U can choose the wrong magnetic order, or give one to a crystal that really has none."], "caution": "Some of these results are doubtful; see the notes after them.", "structure": {"cell": {"a": 6.462, "b": 3.692, "c": 6.758, "beta": 111.6}, "sites": [["Fe", "2e", 0.1399, 0.25, 0.1978], ["Nb", "2e", 0.3297, 0.25, 0.78], ["O", "2e", 0.0936, 0.25, 0.8852], ["O", "2e", 0.1884, 0.25, 0.4995], ["O", "2e", 0.581, 0.25, 0.1406], ["F", "2e", 0.6473, 0.25, 0.7534]], "relaxed_in": "r²SCAN+U (U = 2.5 eV on Fe)", "starting_structure": "a calculated one from the Open Quantum Materials Database"}, "values": {"sites": {"Fe": {"Vzz_1e21_V_per_m2": 9.13, "asymmetry": 0.73}, "Nb": {"Vzz_1e21_V_per_m2": 6.07, "asymmetry": 0.46, "Vzz_axis": "at 47° to its shortest bond (to O)", "isotope": "93Nb", "quadrupole_coupling_size_MHz": 47.0, "highest_NQR_line_MHz": 7.7}, "O1": {"Vzz_1e21_V_per_m2": -1.43, "asymmetry": 0.85, "isotope": "17O", "quadrupole_coupling_size_MHz": 0.885, "highest_NQR_line_MHz": 0.24}, "O2": {"Vzz_1e21_V_per_m2": 1.04, "asymmetry": 0.79, "isotope": "17O", "quadrupole_coupling_size_MHz": 0.641, "highest_NQR_line_MHz": 0.175}, "O3": {"Vzz_1e21_V_per_m2": 3.16, "asymmetry": 0.48, "isotope": "17O", "quadrupole_coupling_size_MHz": 1.96, "highest_NQR_line_MHz": 0.564}, "F": {"Vzz_1e21_V_per_m2": -5.41, "asymmetry": 0.63}}}, "ground_state": {"method": "r²SCAN+U", "program": "dft", "energy_above_hull_meV_per_atom": 26, "magnetic_order": "antiferromagnetic"}, "notes_on_the_results": {"notes": ["By Löwdin's projections, Nb's d orbitals hold 3.03 electrons, and dxy + dx²−y² − (dxz + dyz)/2 − dz² is +0.03, with z along the axis of Vzz. These counts move charge from anions to cations, so they compare only between sites with like neighbours, and to about 0.03 electron. A positive imbalance makes Vzz more positive, but uneven p orbitals, which aren't counted, often outweigh it.", "Where the asymmetry is near 1, Vzz's sign and axis say little.", "The remaining notes are on the crystal's structure and ground state.", "The crystal's relaxation began in space group P-1 with 12 atoms in the primitive cell, and ended within 0.03 Å of the higher symmetry of space group P2_1/m.", "The electrons with a U may settle in several states, and this is the lowest that a search found in this cell."]}, "run_times": {"this_property": ["r²SCAN+U single point with electric field gradients (24 atoms, 140 k-points, spin-polarised): 41 s on 16 vCPUs (AMD EPYC).", "r²SCAN+U single point (24 atoms, 140 k-points, spin-polarised): 37 s on 16 vCPUs (AMD EPYC).", "Together these used 21 vCPU-minutes."]}}